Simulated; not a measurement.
{"formula": "BaPt2Sb2", "space_group": "C2/m", "property": "electron–phonon coupling and superconductivity", "method": {"name": "An attempt at harmonic phonons and their coupling to the electrons by linear response in r²SCAN, without spin–orbit coupling", "program": "dft", "known_error": "In our tests, several metals that have been made had an imaginary phonon in PBEsol, and of the 48 that didn't, three had one in r²SCAN."}, "values": {"electron_phonon_coupling_lambda": null, "superconducting_temperature_K": null}, "structure": {"cell": {"a": 6.792, "b": 6.809, "c": 10.544, "beta": 91.49}, "sites": [["Ba", "4i", 0.2452, 0, 0.2459], ["Pt", "4g", 0, 0.2126, 0], ["Pt", "4i", 0.2532, 0, 0.6198], ["Sb", "4h", 0, 0.2502, 0.5], ["Sb", "4i", 0.2769, 0, 0.8805]], "relaxed_in": "r²SCAN", "starting_structure": "a calculated one from the Open Quantum Materials Database"}, "ground_state": {"method": "r²SCAN", "program": "dft", "energy_above_hull_meV_per_atom": 0, "magnetic_order": "none"}, "notes_on_the_results": {"notes": ["No value is given. In r²SCAN it has an imaginary harmonic phonon, of 1.0i meV at q = (0, 0.67, 0) in the reciprocal axes of the cell that is given, which is small enough to be an error of the meshes or the functional. In that phonon, Pt has 68% of the atoms' mean square displacement and Sb 26%. That displacement is 90% in the plane of a and c. Of the mean square motion between Pt and its nearest neighbours (Pt and Sb), 10% is along the bonds and the rest across them. The interpolated phonons have a larger imaginary one, of 1.4i meV, which may be a real instability or the interpolation's fault. No larger mesh was tried, by our limits on a calculation's memory and time. Spin–orbit coupling is left out, which may matter with Pt."]}, "run_times": {"this_property": ["r²SCAN single point (10 atoms, 48 k-points): 17 s on 4 vCPUs (Intel Xeon).", "r²SCAN single point (10 atoms, 384 k-points): 19 s on 16 vCPUs (Intel Xeon).", "r²SCAN relaxation (10 atoms, 180 k-points, 2 steps): 8 s on 16 vCPUs (Intel Xeon).", "r²SCAN DFPT electron–phonon coupling with its ground state, Boltzmann resistivity and Eliashberg equations, completed despite an imaginary phonon (10 atoms, 243 k-points, 9-point q-mesh, 4,608-point fine k- and q-mesh): 33 min on 60 vCPUs (Intel Xeon).", "Together these used 33 vCPU-hours."]}}